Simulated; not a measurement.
{"formula": "Au5In2Ga2", "space_group": "C2/m", "property": "relaxed structure and formation energy", "method": {"name": "r²SCAN", "program": "dft", "known_error": "On alloys and other crystals with few anions or none in our tests, it missed measured formation enthalpies by 0.05 eV per atom and volumes by 1.5% on average. Its competing phases and elements may have used any of our builds. Put on one zero, their energies agreed within 0.13 meV per atom in nine of ten, but about one magnetic run in fifty ended in another state."}, "notes": ["A learned potential took the relaxation's first steps, and DFT finished it. No distortion of lower symmetry was looked for, except any that an order of spins or orbitals brings, so the crystal may be unstable against one.", "The values with spin–orbit coupling rest on a further run, with no atom moved. All the others leave it out.", "The hull is built from a list of measured and predicted phases of these elements, in the same method. Most of those were relaxed by a learned potential and then loosely by DFT, which in a few left the potential's cell as it was.", "In our tests the cohesive energies of 22 transition metals missed by 0.4 eV per atom on average, and a compound carries its elements' errors in proportion.", "The states at the Fermi level are averaged over about 0.1 eV.", "A label such as Au1 counts that element's sites, in the structure's order.", "The formation energy is relative to fcc Au, tetragonal In and α-Ga.", "Our list of phases has no other structure of this formula, so none was compared."], "caution": "Some of these results are doubtful; see the notes after them.", "structure": {"cell": {"a": 13.012, "b": 4.369, "c": 8.798, "beta": 129.7}, "sites": [["Au", "2a", 0, 0, 0], ["Au", "4i", 0.1181, 0, 0.6996], ["Au", "4i", 0.3566, 0, 0.7359], ["In", "4i", 0.3686, 0, 0.082], ["Ga", "4i", 0.1186, 0, 0.3976]], "relaxed_in": "r²SCAN", "before_relaxation": {"source": "a calculated one from the Alexandria database", "space_group": "C2/m", "cell": {"a": 13.136, "b": 4.465, "c": 8.757, "beta": 128.54}, "sites": [["Au", "2a", 0, 0, 0], ["Au", "4i", 0.1166, 0, 0.699], ["Au", "4i", 0.3572, 0, 0.7381], ["In", "4i", 0.3679, 0, 0.0836], ["Ga", "4i", 0.1217, 0, 0.3983]]}}, "values": {"formation_energy_eV_per_atom": -0.153, "energy_above_hull_meV_per_atom": 75, "cohesive_energy_eV_per_atom": 3.22, "band_gap_eV": 0.0, "states_at_fermi_level_per_eV_per_atom": 0.36, "unenhanced_sommerfeld_coefficient_mJ_per_K2_per_mol_of_atoms": 0.84, "density_g_per_cm3": 11.68, "volume_Å3_per_atom": 21.38, "magnetic_order": "none", "formation_energy_with_spin_orbit_eV_per_atom": -0.16, "band_gap_with_spin_orbit_eV": 0.0, "states_at_fermi_level_with_spin_orbit_per_eV_per_atom": 0.36, "dimensions_of_bonding": 3, "is_polar": false, "nearest_neighbours_Å": {"Au–Ga": 2.58, "Au–In": 2.82}, "neighbours": {"Au1": "2 Ga at 2.78 Å, 4 Au at 2.85 Å and 4 In at 3.13 Å", "Au2": "2 Ga at 2.62 and 2.66 Å, 3 In (1 at 2.82 and 2 at 2.84 Å) and 2 Au at 2.83 and 2.91 Å", "Au3": "3 Ga (1 at 2.58 and 2 at 2.60 Å), 2 In at 2.83 and 2.95 Å and 3 Au (2 at 2.85 and 1 at 2.91 Å)", "In": "7 Au at 2.82 to 3.13 Å and 2 In at 3.27 Å", "Ga": "6 Au at 2.58 to 2.78 Å"}, "shortest_distances_of_other_pairs_Å": {"In–Ga": 3.39, "Ga–Ga": 3.44}, "lowest_mixture_of_other_formulas": [{"formula": "Au3Ga2", "space_group": "Pnma", "share_of_atoms": 0.556, "formation_energy_eV_per_atom": -0.187, "structure_is_from": "Alexandria"}, {"formula": "AuIn", "space_group": "Cmcm", "share_of_atoms": 0.444, "formation_energy_eV_per_atom": -0.28, "structure_is_from": "our own calculations"}], "energy_above_that_mixture_meV_per_atom": 75}, "notes_on_the_results": {"notes": ["In a separate calculation of its elastic constants at 0 K, a strain lowered the structure's energy, so it came out mechanically unstable. These values are for it undistorted.", "No lower state came from starting with parallel spins."]}, "run_times": {"relaxation_and_ground_state": ["The learned potential PET-MAD, first guess at the structure, which DFT may not use (9 atoms): 16 s on 4 vCPUs (AMD EPYC).", "r²SCAN single point, 2 runs (9 atoms): 18 s (45 k-points, spin-polarised) and 20 s (180 k-points, light settings) on 4 vCPUs (Intel Xeon).", "r²SCAN single point, 3 runs (9 atoms): from 8 s (480 k-points) to 12 s (180 k-points, spin-polarised, light settings) on 16 vCPUs, summing to 29 s.", "r²SCAN relaxation, 2 runs (9 atoms): 22 s (225 k-points, 9 steps) and 22 s (480 k-points, 8 steps) on 16 vCPUs.", "r²SCAN single point with band energies (9 atoms, 240 k-points, bands at 320 k-points): 33 s on 16 vCPUs (Intel Xeon).", "r²SCAN single point with density of states (9 atoms, 108 k-points, 864-point k-mesh for the density of states): 16 s on 16 vCPUs (Intel Xeon).", "r²SCAN+SOC single point with density of states (9 atoms, 108 k-points, 864-point k-mesh for the density of states): 55 s on 16 vCPUs (Intel Xeon).", "Together these used 51 vCPU-minutes."]}}